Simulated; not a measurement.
{"formula": "CaPtP", "space_group": "P-6m2", "property": "plasma frequency and Fermi velocity", "method": {"name": "r²SCAN", "program": "The DFT code and BoltzTraP2 26.3.1", "known_error": "In our tests on 28 metals, its plasma frequencies missed the measured ones by 13% in the median and were mostly too high, most of all in the magnets Fe and FeSn, at 1.7 and 2.6 times the measured."}, "notes": ["BoltzTraP2 interpolated the bands from 270 irreducible k-points. The sums over the Fermi surface are at 300 K, without spin–orbit coupling. The plasma frequency is Drude's, unscreened. All electrons are taken to have one mean free path λ, which isn't calculated. Correlations that make electrons heavier are left out."], "caution": "The crystal's structure or ground state is in some doubt; see the notes after the results.", "structure": {"cell": {"a": 4.039, "c": 4.229}, "sites": [["Ca", "1a", 0, 0, 0], ["Pt", "1d", "1/3", "2/3", 0.5], ["P", "1f", "2/3", "1/3", 0.5]], "relaxed_in": "r²SCAN", "starting_structure": "a calculated one from the Alexandria database"}, "values": {"plasma_frequency_eV": 5.57, "rms_fermi_velocity_1e5_m_per_s": 7.67, "resistivity_times_mean_free_path_1e-16_ohm_m2": 13.5, "lowest_plasma_frequency_eV": 2.33, "highest_plasma_frequency_eV": 6.62, "resistivity_times_mean_free_path_along_best_axis_1e-16_ohm_m2": 10.2, "resistivity_times_mean_free_path_along_worst_axis_1e-16_ohm_m2": 39.6}, "ground_state": {"method": "r²SCAN", "program": "dft", "energy_above_hull_meV_per_atom": 26, "magnetic_order": "none"}, "notes_on_the_results": {"notes": ["The plasma frequency is 6.62 eV in the ab plane and 2.33 along c, with a root mean square of 5.57. On their own k-mesh, these sums have 0.40 states per eV and atom at the Fermi level.", "The resistivity times λ is 10.2 × 10⁻¹⁶ Ω m² in the ab plane and 39.6 along c, with a harmonic mean of 13.5.", "The remaining notes are on the crystal's structure and ground state.", "The crystal lies 26 meV per atom above another structure of this formula, one from the Materials Project in space group Pmc2_1."]}, "run_times": {"this_property": ["r²SCAN single point with band energies, 3 runs (3 atoms, 900 k-points): from 13 s (bands at 114 k-points) to 19 s (bands at 320 k-points) on 4 vCPUs (Intel Xeon), summing to 46 s.", "BoltzTraP2, band interpolation and Boltzmann transport, 2 runs (3 atoms, 2 bands): 5 s (114 irreducible k-points) and 5 s (270 irreducible k-points) on 4 vCPUs (AMD EPYC).", "Together these used 3.7 vCPU-minutes."]}}